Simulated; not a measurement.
{"formula": "La2PdPt4Al3", "space_group": "P-4m2", "property": "plasma frequency and Fermi velocity", "method": {"name": "r²SCAN", "program": "The DFT code and BoltzTraP2 26.3.1", "known_error": "In our tests on 28 metals, its plasma frequencies missed the measured ones by 13% in the median and were mostly too high, most of all in the magnets Fe and FeSn, at 1.7 and 2.6 times the measured."}, "notes": ["BoltzTraP2 interpolated the bands from 105 irreducible k-points. The sums over the Fermi surface are at 300 K, without spin–orbit coupling. The plasma frequency is Drude's, unscreened. All electrons are taken to have one mean free path λ, which isn't calculated. Correlations that make electrons heavier are left out."], "structure": {"cell": {"a": 4.15, "c": 11.263}, "sites": [["La", "2g", 0, 0.5, 0.2416], ["Pd", "1a", 0, 0, 0], ["Pt", "1c", 0.5, 0.5, 0.5], ["Pt", "1d", 0, 0, 0.5], ["Pt", "2g", 0, 0.5, 0.8451], ["Al", "1b", 0.5, 0.5, 0], ["Al", "2g", 0, 0.5, 0.6237]], "relaxed_in": "r²SCAN", "starting_structure": "a calculated one from the Alexandria database"}, "values": {"plasma_frequency_eV": 3.59, "rms_fermi_velocity_1e5_m_per_s": 4.96, "resistivity_times_mean_free_path_1e-16_ohm_m2": 20.1, "lowest_plasma_frequency_eV": 2.98, "highest_plasma_frequency_eV": 3.85, "resistivity_times_mean_free_path_along_best_axis_1e-16_ohm_m2": 16.9, "resistivity_times_mean_free_path_along_worst_axis_1e-16_ohm_m2": 32.0}, "ground_state": {"method": "r²SCAN", "program": "dft", "energy_above_hull_meV_per_atom": 81, "magnetic_order": "none"}, "notes_on_the_results": {"notes": ["The plasma frequency is 3.85 eV in the ab plane and 2.98 along c, with a root mean square of 3.59. On their own k-mesh, these sums have 0.39 states per eV and atom at the Fermi level.", "The resistivity times λ is 16.9 × 10⁻¹⁶ Ω m² in the ab plane and 32.0 along c, with a harmonic mean of 20.1."]}, "run_times": {"this_property": ["r²SCAN single point with band energies (10 atoms, 256 k-points, bands at 50 k-points): 26 s on 4 vCPUs (AMD EPYC).", "r²SCAN single point with band energies, 2 runs (10 atoms, 256 k-points): 12 s (bands at 105 k-points) and 23 s (bands at 320 k-points) on 16 vCPUs (AMD EPYC).", "BoltzTraP2, band interpolation and Boltzmann transport, 2 runs (10 atoms, 8 bands): 4 s (50 irreducible k-points) and 4 s (105 irreducible k-points) on 4 vCPUs (Intel Xeon).", "Together these used 12 vCPU-minutes."]}}